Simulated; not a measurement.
{"formula": "Cu2ZnSnSe4", "space_group": "I-42m", "property": "the phonon spectrum, its stability, and the vibrational entropy and zero-point energy", "method": {"name": "harmonic phonons, starting from the crystal as relaxed in r²SCAN", "program": "dft", "settings": {"functional": "PBEsol"}, "run_in": "PBEsol", "as_run": ["The crystal was first relaxed again in that method, from 23.10 to 22.65 Å³ per atom."], "by_quantity": ["standard entropy: PBEsol, harmonic, at 298 K, on the crystal relaxed again in that", "heat capacity: PBEsol, harmonic, at constant volume, at 298 K, on the crystal relaxed again in that", "highest phonon at Γ without LO–TO splitting: PBEsol, harmonic, on the crystal relaxed again in that"], "in_general": "Force constants come from frozen waves, after relaxing the crystal again if the functional is another, and the LO–TO splitting from Born charges. Anharmonicity is left out, so a structure that heat keeps stable can have imaginary modes. Soft modes depend strongly on the cell, and therefore on the functional. Nine in ten simple crystals' entropies lie within 6% of measured ones (76 tests; CRC Handbook; Robie and Hemingway, 1995). The DFT code gives the forces and Born charges. Our own scripts find the force constants and frequencies at the calculated wavevectors. phonopy interpolates between them, and the scripts sum over its modes."}, "notes": ["Dispersion: every mode's frequency in cm⁻¹ along three lines from Γ, in the reciprocal axes of the conventional cell, up to the wave that doubles the primitive cell. A point with * is interpolated."], "structure": {"cell": {"a": 5.689, "c": 11.422}, "sites": [["Cu", "4d", 0, 0.5, 0.25], ["Zn", "2a", 0, 0, 0], ["Sn", "2b", 0, 0, 0.5], ["Se", "8i", 0.2411, 0.2411, 0.1342]], "relaxed_in": "r²SCAN", "starting_structure": "a calculated one from the Materials Project"}, "values": {"has_no_imaginary_phonon_by_PBEsol": true, "lowest_optical_phonon_at_Γ_(negative_if_imaginary)_by_PBEsol_in_cm⁻¹": 56, "highest_phonon_at_Γ_without_the_LO_shift_by_PBEsol_in_cm⁻¹": 223, "lowest_phonon_among_the_waves_that_double_the_cell_(negative_if_imaginary)_by_PBEsol_in_cm⁻¹": 43, "most_imaginary_phonon_(negative_or_0_if_there_is_none)_by_PBEsol_in_cm⁻¹": 0, "top_of_the_phonon_spectrum_by_PBEsol_in_cm⁻¹": 238, "mean_phonon_frequency_by_PBEsol_in_cm⁻¹": 143, "ratio_of_the_lowest_phonon_gap's_upper_edge_to_its_lower_(1_if_there_is_no_gap)_by_PBEsol": 1, "zero-point_energy_by_PBEsol_in_meV_per_atom": 26.7, "vibrational_entropy_at_298_K_by_PBEsol_in_J/(K·mol_of_atoms)": 38.2, "harmonic_heat_capacity_at_298_K_by_PBEsol_in_J/(K·mol_of_atoms)": 23.8}, "notes_on_the_results": {"notes": ["Harmonic phonons with PBEsol, by frozen waves at 4 distinct wavevectors, interpolated by phonopy from a superlattice that is at least 11 Å across. The crystal was first relaxed again in that method, from 23.10 to 22.65 Å³ per atom. The electrons are smeared by 0.15 eV, which weakens any anomaly that comes from the Fermi surface.", "Structure in PBEsol: {\"group\": \"I-42m\", \"cell\": {\"a\": 5.661, \"c\": 11.306}, \"sites\": [[\"Cu\", \"4d\", 0, 0.5, 0.25], [\"Zn\", \"2a\", 0, 0, 0], [\"Sn\", \"2b\", 0, 0, 0.5], [\"Se\", \"8i\", 0.2395, 0.2395, 0.1362]]} Neighbours: Cu has 4 Se at 2.38 Å [CuSe₄ tetrahedron, angles 107 to 115°]. Zn has 4 Se at 2.46 Å [ZnSe₄ tetrahedron, angles 102 to 113°]. Sn has 4 Se at 2.59 Å [SnSe₄ tetrahedron]. Se has 2 Cu at 2.38 Å, 1 Zn at 2.46 Å and 1 Sn at 2.59 Å.", "Stability: no mode is imaginary at the wavevectors that were calculated, and the interpolation finds none between them, though it can miss a weak instability to a uniform strain.", "At Γ the optical modes are at 56 (×2), 67, 76, 83 (×2), 154, 157 (×2), 169, 179, 185, 192 (×2), 202 (×2), 209, 213 (×2), 219 and 223 cm⁻¹. The whole spectrum's top is 238 cm⁻¹.", "On the zone's boundary, where a wave doubles the cell, the lowest mode at each point is 43 cm⁻¹ at q = (1/2, 1/2, 0), 46 cm⁻¹ at q = (0, 0, 1) and 51 cm⁻¹ at q = (1/2, 0, 1/2). The softest has 51% of its kinetic energy on Cu and 49% on Se, and moves the atoms mostly perpendicular to c. Cu moves furthest. Here q is in the reciprocal axes of the conventional cell.", "The spectrum has no gap wider than 6 cm⁻¹.", "The mean frequency is 143 cm⁻¹. By element it is 128 for Cu, 139 for Zn, 132 for Sn and 155 for Se. At 298 K the root-mean-square displacement along one axis, averaged over all directions, is 0.131 Å for Cu, 0.119 Å for Zn, 0.102 Å for Sn and 0.105 Å for Se.", "The zero-point energy is 26.7 meV per atom, and the vibrational free energy, with it, is −37 meV per atom at 298 K, −186 at 600 K and −444 at 1000 K. At 298 K the entropy is 38.2 and the heat capacity at constant volume 23.8 J/(K·mol of atoms), which is 95% of 3R. These leave out anharmonicity, thermal expansion and the electrons' part.", "Along (ζ, 0, 0), ζ = 0: 0 (×3), 56 (×2), 67, 76, 83 (×2), 154, 157 (×2), 169, 179, 185, 192 (×2), 202 (×2), 209, 213 (×2), 219, 223; ζ = 1/4*: 31, 37, 55, 63, 64, 65, 69, 80, 83, 148, 148, 154, 174, 179, 186, 195, 197, 202, 203, 210, 210, 217, 219, 222; ζ = 1/2*: 51, 54, 59, 60, 72, 74, 76, 78, 104, 129, 134, 154, 172, 178, 196, 199, 199, 201, 205, 208, 209, 215, 222, 225; ζ = 3/4*: 50, 55, 56, 59, 64, 65, 72, 73, 109, 115, 145, 161, 175, 183, 196, 198, 199, 202 (×2), 202, 209, 215, 222, 231; ζ = 1: 46 (×2), 52, 54 (×2), 61, 69 (×2), 103, 110, 164 (×2), 178, 190, 192, 196 (×2), 199 (×2), 202, 209, 215 (×2), 238.", "Along (ζ, ζ, 0), ζ = 0: as above; ζ = 1/8*: 20, 24, 43, 57, 64, 64, 72, 81, 82, 152, 152, 155, 173, 181, 183, 193, 196, 201, 204, 210, 212, 213, 220, 222; ζ = 1/4*: 35, 46, 59, 60, 62, 73 (×2), 77, 82, 144, 147, 154, 174, 180, 189, 195, 200, 200, 205, 209, 210, 213, 219, 225; ζ = 3/8*: 44, 51, 52, 57, 57, 57, 65, 79, 110, 141, 142, 154, 177, 185, 192, 196, 200, 200, 203, 205, 213, 213, 215, 229; ζ = 1/2: 43, 44, 48, 48, 50, 55, 73, 78, 128, 133, 141, 153, 180, 189, 193, 196, 199, 199, 200, 202, 212, 212, 216, 231.", "Along (0, 0, ζ), ζ = 0: as above; ζ = 1/4*: 16 (×2), 29, 56 (×2), 64, 74, 81 (×2), 151, 158 (×2), 171, 181, 184, 193 (×2), 202 (×2), 208, 214 (×2), 220, 225; ζ = 1/2*: 31 (×2), 56 (×2), 57, 60, 69, 76 (×2), 141, 161 (×2), 175, 184, 185, 194 (×2), 201 (×2), 207, 214 (×2), 216, 231; ζ = 3/4*: 42 (×2), 54, 56 (×2), 64, 71 (×2), 84, 126, 163 (×2), 177, 188, 190, 195 (×2), 200 (×2), 204, 212, 215 (×2), 236; ζ = 1: 46 (×2), 52, 54 (×2), 61, 69 (×2), 103, 110, 164 (×2), 178, 190, 192, 196 (×2), 199 (×2), 202, 209, 215 (×2), 238."], "on_the_method": {"caveats": ["This is the stannite ordering. Neutron studies find the kesterite ordering, with Cu and Zn partly mixed."]}}, "run_times": {"this_calculation": ["PBEsol single point, 3 runs (8 atoms): from 3 s (75 k-points) to 17 s (576 k-points) on 4 vCPUs (AMD EPYC), summing to 31 s.", "PBEsol single point, 34 runs: from 16 s (8 atoms, 576 k-points) to 1.8 min (16 atoms, 288 k-points) on 16 vCPUs, summing to 29 min.", "PBEsol relaxation (8 atoms, 200 k-points, 5 steps): 33 s on 4 vCPUs (AMD EPYC).", "phonopy, phonon spectrum and thermal properties from given force constants (8 atoms): 3 s on 4 vCPUs (Intel Xeon).", "phonopy, phonon dispersion from given force constants (8 atoms): 3 s on 4 vCPUs (Intel Xeon).", "Together these used 7.7 vCPU-hours."]}}